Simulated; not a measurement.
{"formula": "K4Mn3Cl10", "space_group": "I4/mmm", "property": "altermagnetism and spin splitting", "method": {"name": "r²SCAN+U+rVV10 (U = 1.7 eV on Mn)", "program": "dft", "known_error": "Its classing of a given order agreed with a second analysis for all 137 antiferromagnets in our tests, so it is as sure as the calculated order and structure."}, "notes": ["The remaining notes are on the crystal's structure and ground state.", "In our tests on five chlorides and bromides, the gap in r²SCAN with a U was up to 1.5 eV too narrow.", "r²SCAN+U+rVV10 can choose the wrong magnetic order, or give one to a crystal that really has none."], "structure": {"cell": {"a": 5.002, "c": 35.308}, "sites": [["K", "4e", 0, 0, 0.3], ["K", "4e", 0, 0, 0.4315], ["Mn", "2a", 0, 0, 0], ["Mn", "4e", 0, 0, 0.1436], ["Cl", "4c", 0, 0.5, 0], ["Cl", "4e", 0, 0, 0.0709], ["Cl", "4e", 0, 0, 0.2134], ["Cl", "8g", 0, 0.5, 0.1397]], "relaxed_in": "r²SCAN+U+rVV10 (U = 1.7 eV on Mn)", "starting_structure": "a calculated one from the Alexandria database"}, "values": {"is_altermagnet": false, "largest_spin_moment_within_a_sphere_μB": 4.43}, "ground_state": {"method": "r²SCAN+U+rVV10", "program": "dft", "energy_above_hull_meV_per_atom": 21, "magnetic_order": "antiferromagnetic"}, "notes_on_the_results": {"notes": ["In the calculated order, spins are opposed in all of the Mn1–Mn1 pairs at 5.00 Å and in all of the Mn2–Mn2 pairs at 5.00 Å. An element's sites are numbered as they come in the structure. The real crystal's pattern can be another.", "It isn't an altermagnet, since a translation takes one spin's atoms to the other's, which makes the two spins' bands the same at every k-point. None of the orders that were searched is one."]}}